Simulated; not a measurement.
{"formula": "Ti2IrZn2", "space_group": "Cmmm", "property": "magnetic ground state among collinear orders", "method": {"name": "r²SCAN", "program": "dft", "known_error": "On metals with no moment on V to Ni or in an f shell in our tests, it told rightly whether a magnet has a net moment or is an antiferromagnet in 4 of 7, gave moments to 7 of 18 that have no magnetic order, and made weak magnets' moments several times too large. Its competing phases and elements may have used any of our builds. Put on one zero, their energies agreed within 0.13 meV per atom in nine of ten, but about one magnetic run in fifty ended in another state."}, "notes": ["The moments are spins alone, and a site's is that within a sphere whose radius is about 0.4 of its atom's shortest bond.", "The values with spin–orbit coupling rest on a further run, with no atom moved and the spins started along c. All the others leave it out.", "r²SCAN can give a metal moments that are too large, or that the real one lacks, and can choose the wrong order."], "caution": "Some of these results are doubtful; see the notes after them.", "structure": {"cell": {"a": 4.026, "b": 12.959, "c": 2.853}, "sites": [["Ti", "4i", 0, 0.1003, 0], ["Ir", "2c", 0.5, 0, 0.5], ["Zn", "4j", 0, 0.3, 0.5]], "relaxed_in": "r²SCAN", "starting_structure": "a calculated one from the Alexandria database"}, "values": {"magnetic_order": "antiferromagnetic", "kind_of_order_is_decided_in_this_method": true, "net_moment_μB_per_formula_unit": 0.0, "site_moments_μB": {"Ti": [0.58, -0.58], "Ir": [0.06, -0.06]}, "with_spin_orbit": {"sizes_of_spin_moments_μB": {"Ti": 0.57}}, "without_it_on_the_same_k_points": {"sizes_of_spin_moments_μB": {"Ti": 0.57}}, "list_of_orders": [{"order": "the ground state's order (spins opposed in none of the Ti–Ti pairs at 2.61 Å, none at 2.85 Å, none at 4.03 Å and all at 4.37 Å)", "energy_meV_per_magnetic_atom": -3.5}, {"order": "spins opposed in none of the Ti–Ti pairs at 2.61 Å, none at 2.85 Å, all at 4.03 Å and half at 4.37 Å", "energy_meV_per_magnetic_atom": -2.1}, {"order": "parallel spins", "energy_meV_per_magnetic_atom": 0}, {"order": "spins opposed in none of the Ti–Ti pairs at 2.61 Å, all at 2.85 Å, all at 4.03 Å and half at 4.37 Å (0.4 μB on Ti)", "energy_meV_per_magnetic_atom": 28}, {"order": "spins opposed in all of the Ti–Ti pairs at 2.61 Å, none at 2.85 Å, none at 4.03 Å and none at 4.37 Å (0.4 μB on Ti)", "energy_meV_per_magnetic_atom": 35}]}, "ground_state": {"method": "r²SCAN", "program": "dft", "energy_above_hull_meV_per_atom": 80}, "notes_on_the_results": {"notes": ["By their coarse meshes of k-points, the list's energies can be several meV off.", "Spins are parallel out to 4.03 Å, and opposed in all of the Ti–Ti pairs at 4.37 Å and in none at 4.79 Å. The spins form alternating (100) layers, 2.0 Å apart.", "This is the lowest state found from 13 collinear starts. The list's distances and energies, per Ti, are from rougher runs with fewer k-points, on the structure relaxed from parallel spins. With the two compared states relaxed and with the full k-points, this state lies 4.1 meV per Ti below parallel spins. The list leaves out further states, from +28 up."]}}